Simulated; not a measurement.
{"material": "amorphous SiO₂/largely crystalline HfO₂ with an oxide layer of 75% Zr and 25% Sc", "family": "dipole layers between amorphous silica and largely crystalline hafnia", "design": {"dopant": "Zr", "codopant": "Sc", "share": 25}, "added_cations_1e14_per_cm2": {"Sc": 1.81, "Zr": 5.44}, "method": "Learned potentials made this structure. NEP89 quenched the two films, and PET-MAD relaxed them, and then, with every mass set to 25 u, melted the middle of the stack at 5000 K, held it at 3200 K for 4.5 ps, cooled it to 1400 K in 9 ps and then to 100 K, and relaxed it. r²SCAN at 500 eV (PAW, Γ point, dipole correction) then relaxed it for up to 12 steps, towards 0.12 eV/Å. Atoms tagged 0 stayed where the potentials put them, and those tagged 2 moved as one body. The undoped stacks' and crystalline oxides' values were calculated beforehand in the DFT code, with the same PAW files. A threshold shift is the vacuum step of a blank, which is the same stack with a layer of HfO₂, less this stack's.", "check_against_measurements": "This method missed its check: for six elements, differences between mean shifts were 0.32 V off, where 0.25 was allowed and predicting no change gives 0.44. That supports a large change's direction, and not its size. The other quantities are unchecked. Measured with Sc alone, in other stacks: −0.05 V for a whole film of its oxide, with fixed charge taken out (Adachi et al., ECS Transactions 11(4), 157, 2007). No measured shift was compared for Zr.", "limits": "There is no silicon channel, gate metal or fixed charge, and the layer was put at the interface by hand. The potentials have no explicit long-range electrostatics. PET-MAD's energies favour large dipoles more than r²SCAN's do, so it probably exaggerates differences between layers. The slab's free faces can set its gap. The melt's height is fixed by an assumed volume for each oxide, which the added thickness mostly repeats.", "note": "This is one small glass. Its step scatters from glass to glass by 0.6 to 1.2 V, depending on the layer, so only the mean of many is a prediction. A state's shares are as the DFT code divides it among the atoms, and another division would give other shares.", "zero_of_the_shifts": "The blank only adds HfO₂ to HfO₂, which should shift nothing, yet its vacuum step lies 0.26 ± 0.05 V from that of the stack with no layer, for an unknown cause. So the zero of these shifts is unsure by about that much, and those from the blank were mostly more negative than the measured ones. This layer's mean shift is negative from the blank and positive from the stack with no layer, so the calculation doesn't show which way it moves a threshold.", "threshold_shift_of_all_cells_V": {"mean": -0.095, "standard_error": 0.066, "cells": 127, "mean_from_the_stack_with_no_layer": 0.167}, "r2SCAN": {"vacuum_step_hafnia_less_silica_eV": -1.341, "slab_gap_eV": 4.061, "highest_filled_state_shares": {"Si": 0.0, "O": 0.94, "Hf": 0.01, "Zr": 0.04, "Sc": 0.0}, "lowest_empty_state_shares": {"Si": 0.0, "O": 0.39, "Hf": 0.61, "Zr": 0.0, "Sc": 0.0}, "threshold_shift_V": -0.063, "largest_force_left_eV_per_angstrom": 0.076, "dopants": {"Sc": {"effective_coordination_number": 4.46, "oxygen_bond_angstrom": 2.076, "share_of_its_oxygens_on_Si": 0.56, "share_of_its_oxygens_on_Hf": 0.56}, "Zr": {"effective_coordination_number": 5.17, "oxygen_bond_angstrom": 2.073, "share_of_its_oxygens_on_Si": 0.31, "share_of_its_oxygens_on_Hf": 0.58}}, "Si_O_Si_bridges": 41, "oxygens_on_one_Si": 13, "O_O_bonds": 0}, "structure_from_the_learned_potentials": {"cell_angstrom": [10.5, 10.5, 29.0], "elements": "Si O Si O O Si Si O Si O O O O Si O Si O O O O Si O Si O O Si Si Si O O O O Si O O Si O O O Si O O O Si O Si O O O O O O O Si Si O O O O O O O Si Si Si O Si O O Si O O O Hf O O O Hf Hf O Hf O O O O O O O O O O Hf O O O Hf O O O Hf O O O O O Hf O O O Hf O Hf O Hf Hf O Hf O O O O O Hf Hf O Hf Hf O O O Hf O Hf Hf O O Hf O O O Hf O Hf Hf Zr O O Zr O Sc O O Zr Sc O O O O O O O O Zr O O Zr Zr", "tags": "00001100011011111111101000011110101011010100110101001100111000000000110012211121221212212221111111212211222122122122121112221111221221122122211111111111111111111111111", "positions_angstrom": [[4.75, 7.036, 8.625], [2.42, 5.132, 5.879], [0.911, 1.338, 6.144], [9.968, 1.146, 5.375], [6.314, 6.649, 12.114], [7.256, 5.544, 9.274], [4.015, 5.354, 6.256], [6.361, 6.863, 8.835], [9.177, 10.267, 5.808], [10.052, 7.912, 9.743], [6.325, 3.164, 12.083], [8.077, 5.046, 7.977], [6.667, 3.826, 14.725], [3.456, 0.852, 10.49], [8.556, 3.156, 10.746], [9.787, 8.432, 11.218], [2.718, 4.315, 10.352], [4.766, 5.778, 14.6], [4.349, 0.902, 9.146], [1.993, 8.682, 9.71], [1.526, 4.706, 9.358], [4.184, 5.686, 7.865], [3.166, 8.439, 10.875], [8.884, 2.545, 8.089], [4.571, 6.675, 5.468], [6.017, 2.934, 6.232], [1.333, 4.062, 6.472], [6.957, 2.987, 10.634], [2.639, 8.004, 12.339], [6.355, 4.284, 9.787], [3.815, 9.916, 11.159], [9.097, 10.41, 7.448], [9.328, 4.546, 11.058], [2.568, 8.235, 5.488], [1.831, 0.878, 10.3], [8.727, 3.839, 7.116], [9.764, 0.714, 9.868], [6.765, 1.511, 9.904], [7.56, 3.459, 6.027], [0.442, 7.338, 15.516], [10.188, 4.301, 6.479], [8.409, 5.761, 10.405], [1.618, 2.688, 5.638], [0.97, 7.788, 8.84], [1.466, 6.268, 8.937], [7.34, 7.436, 13.074], [4.386, 8.223, 7.564], [6.906, 8.827, 13.752], [6.209, 0.022, 7.483], [9.525, 4.788, 12.611], [0.701, 8.116, 7.306], [10.209, 9.089, 5.287], [0.189, 1.633, 12.27], [0.402, 0.682, 11.026], [6.171, 10.5, 5.853], [0.667, 1.459, 7.743], [8.697, 7.866, 12.152], [3.714, 2.134, 11.468], [4.133, 7.388, 10.084], [5.818, 1.536, 5.392], [7.659, 10.104, 5.278], [1.819, 3.884, 7.994], [4.148, 8.184, 5.942], [5.887, 1.155, 8.593], [1.2, 8.951, 6.002], [4.926, 4.071, 5.839], [9.696, 1.158, 8.334], [5.078, 9.391, 5.352], [0.164, 4.391, 10.136], [3.128, 3.624, 11.741], [1.77, 10.483, 6.013], [5.759, 2.565, 7.802], [6.729, 5.99, 18.147], [4.404, 2.454, 23.298], [0.404, 9.458, 21.71], [6.846, 4.213, 20.078], [2.138, 2.492, 18.112], [5.429, 9.307, 19.593], [7.07, 7.704, 22.195], [9.13, 9.212, 18.744], [4.407, 5.953, 23.297], [3.261, 0.705, 23.72], [6.892, 0.696, 20.004], [5.703, 7.702, 23.668], [9.748, 7.556, 16.583], [0.406, 5.956, 21.709], [5.654, 9.457, 21.711], [4.223, 6.248, 17.61], [0.451, 4.204, 23.664], [8.18, 2.454, 21.906], [8.182, 5.954, 21.904], [8.128, 4.452, 18.421], [1.929, 0.447, 14.405], [1.805, 5.788, 18.033], [4.357, 4.129, 19.411], [5.319, 6.006, 19.583], [10.073, 2.936, 14.945], [1.71, 0.697, 20.073], [8.51, 4.204, 23.717], [3.317, 4.276, 17.527], [5.652, 2.455, 21.711], [3.262, 7.705, 23.719], [9.867, 1.057, 19.041], [2.701, 3.911, 15.64], [0.401, 2.453, 21.707], [9.656, 2.453, 23.294], [3.26, 4.205, 23.722], [9.978, 3.922, 18.9], [5.702, 4.203, 23.667], [9.658, 9.453, 23.298], [1.308, 7.728, 19.821], [9.655, 5.953, 23.295], [0.454, 0.705, 23.667], [5.994, 4.878, 13.076], [1.819, 4.204, 22.194], [2.932, 9.455, 21.907], [2.8, 7.724, 18.025], [5.654, 5.954, 21.71], [6.749, 9.403, 18.059], [1.629, 4.228, 20.183], [4.107, 7.655, 19.761], [8.512, 0.706, 23.722], [4.406, 9.454, 23.296], [7.069, 0.704, 22.196], [0.553, 5.807, 14.93], [0.382, 9.646, 19.527], [0.488, 5.789, 19.529], [7.516, 0.662, 16.346], [2.929, 2.455, 21.909], [2.933, 5.953, 21.908], [5.596, 2.445, 19.521], [5.702, 0.706, 23.669], [1.819, 0.704, 22.192], [0.722, 2.502, 19.549], [4.734, 1.785, 17.704], [8.181, 9.455, 21.914], [1.821, 7.704, 22.193], [4.349, 0.674, 19.92], [8.512, 7.702, 23.721], [0.453, 7.706, 23.666], [7.068, 4.204, 22.193], [1.651, 9.633, 18.022], [8.026, 0.508, 18.284], [3.144, 0.642, 18.357], [8.094, 7.679, 17.83], [8.231, 4.898, 16.491], [7.621, 6.19, 14.141], [6.171, 2.277, 16.052], [4.072, 4.673, 12.504], [2.799, 5.199, 14.263], [0.454, 8.363, 14.262], [4.134, 9.388, 17.907], [5.995, 9.517, 15.401], [9.3, 4.745, 14.619], [6.777, 7.683, 16.239], [7.269, 2.537, 18.15], [4.212, 8.876, 14.957], [5.25, 4.051, 16.84], [1.976, 3.651, 12.916], [9.118, 6.278, 19.03], [2.017, 7.705, 16.034], [6.71, 7.694, 20.065], [2.384, 9.044, 14.192], [5.284, 0.915, 15.05], [0.158, 9.66, 11.664], [1.028, 2.185, 13.993], [6.223, 5.683, 16.022]]}, "structure_after_r2SCAN": {"cell_angstrom": [10.5, 10.5, 29.0], "elements": "Si O Si O O Si Si O Si O O O O Si O Si O O O O Si O Si O O Si Si Si O O O O Si O O Si O O O Si O O O Si O Si O O O O O O O Si Si O O O O O O O Si Si Si O Si O O Si O O O Hf O O O Hf Hf O Hf O O O O O O O O O O Hf O O O Hf O O O Hf O O O O O Hf O O O Hf O Hf O Hf Hf O Hf O O O O O Hf Hf O Hf Hf O O O Hf O Hf Hf O O Hf O O O Hf O Hf Hf Zr O O Zr O Sc O O Zr Sc O O O O O O O O Zr O O Zr Zr", "tags": "00001100011011111111101000011110101011010100110101001100111000000000110012211121221212212221111111212211222122122122121112221111221221122122211111111111111111111111111", "positions_angstrom": [[4.75, 7.036, 8.625], [2.42, 5.132, 5.879], [0.911, 1.338, 6.144], [9.968, 1.146, 5.375], [6.43, 6.668, 12.072], [7.264, 5.55, 9.274], [4.015, 5.354, 6.256], [6.361, 6.863, 8.835], [9.177, 10.267, 5.808], [10.077, 7.942, 9.745], [6.343, 3.093, 12.063], [8.077, 5.046, 7.977], [7.021, 3.809, 14.556], [3.467, 0.856, 10.483], [8.576, 3.146, 10.725], [9.877, 8.467, 11.225], [2.78, 4.356, 10.311], [4.986, 5.69, 14.548], [4.369, 0.867, 9.15], [2.02, 8.679, 9.686], [1.56, 4.712, 9.344], [4.184, 5.686, 7.865], [3.181, 8.432, 10.854], [8.884, 2.545, 8.089], [4.571, 6.675, 5.468], [6.017, 2.934, 6.232], [1.333, 4.062, 6.472], [6.982, 2.962, 10.622], [2.708, 7.92, 12.304], [6.376, 4.287, 9.809], [3.782, 9.925, 11.197], [9.097, 10.41, 7.448], [9.373, 4.526, 10.992], [2.568, 8.235, 5.488], [1.861, 0.891, 10.231], [8.727, 3.839, 7.116], [9.788, 0.737, 9.879], [6.793, 1.497, 9.88], [7.56, 3.459, 6.027], [0.743, 7.279, 15.392], [10.188, 4.301, 6.479], [8.452, 5.754, 10.372], [1.618, 2.688, 5.638], [0.97, 7.788, 8.84], [1.467, 6.273, 8.939], [7.459, 7.436, 13.046], [4.386, 8.223, 7.564], [7.035, 8.808, 13.749], [6.209, 0.022, 7.483], [9.636, 4.775, 12.524], [0.701, 8.116, 7.306], [10.209, 9.089, 5.287], [0.333, 1.672, 12.264], [0.457, 0.722, 11.011], [6.171, 10.5, 5.853], [0.667, 1.459, 7.743], [8.832, 7.861, 12.171], [3.74, 2.15, 11.436], [4.162, 7.395, 10.08], [5.818, 1.536, 5.392], [7.659, 10.104, 5.278], [1.819, 3.884, 7.994], [4.148, 8.184, 5.942], [5.887, 1.155, 8.593], [1.2, 8.951, 6.002], [4.926, 4.071, 5.839], [9.696, 1.158, 8.334], [5.078, 9.391, 5.352], [0.195, 4.335, 10.075], [3.224, 3.67, 11.689], [1.77, 10.483, 6.013], [5.759, 2.565, 7.802], [7.115, 5.852, 18.02], [4.877, 2.352, 23.084], [0.877, 9.356, 21.496], [7.299, 4.092, 19.893], [2.62, 2.371, 17.915], [5.878, 9.222, 19.395], [7.543, 7.602, 21.981], [9.54, 9.133, 18.595], [4.88, 5.851, 23.083], [3.734, 0.603, 23.506], [7.366, 0.621, 19.807], [6.176, 7.601, 23.453], [10.092, 7.434, 16.504], [0.879, 5.854, 21.495], [6.128, 9.355, 21.497], [4.655, 6.137, 17.42], [0.924, 4.102, 23.45], [8.653, 2.352, 21.692], [8.656, 5.853, 21.69], [8.574, 4.363, 18.253], [2.21, 0.478, 14.322], [2.231, 5.707, 17.84], [4.792, 4.021, 19.222], [5.71, 5.883, 19.409], [10.301, 2.93, 14.926], [2.162, 0.59, 19.856], [8.984, 4.103, 23.503], [3.679, 4.174, 17.337], [6.125, 2.354, 21.497], [3.736, 7.604, 23.505], [10.361, 0.961, 18.758], [2.917, 3.866, 15.508], [0.874, 2.352, 21.493], [10.129, 2.352, 23.08], [3.733, 4.103, 23.508], [10.44, 3.826, 18.69], [6.175, 4.102, 23.453], [10.132, 9.352, 23.084], [1.76, 7.631, 19.598], [10.128, 5.852, 23.081], [0.927, 0.604, 23.452], [6.14, 4.872, 13.001], [2.292, 4.103, 21.98], [3.406, 9.354, 21.693], [3.222, 7.621, 17.814], [6.128, 5.852, 21.496], [7.167, 9.389, 17.854], [2.09, 4.13, 19.962], [4.55, 7.576, 19.552], [8.986, 0.605, 23.508], [4.879, 9.353, 23.082], [7.542, 0.603, 21.982], [0.8, 5.789, 14.715], [0.826, 9.55, 19.302], [0.914, 5.689, 19.331], [7.945, 0.61, 16.147], [3.403, 2.354, 21.695], [3.406, 5.852, 21.693], [6.056, 2.342, 19.328], [6.176, 0.604, 23.455], [2.292, 0.602, 21.978], [1.184, 2.401, 19.333], [5.245, 1.612, 17.556], [8.654, 9.353, 21.7], [2.294, 7.603, 21.979], [4.786, 0.544, 19.746], [8.985, 7.6, 23.507], [0.926, 7.604, 23.452], [7.542, 4.103, 21.979], [2.11, 9.519, 17.802], [8.487, 0.454, 18.062], [3.617, 0.528, 18.155], [8.442, 7.592, 17.74], [8.545, 4.843, 16.349], [7.772, 6.18, 14.073], [6.608, 2.215, 15.858], [4.208, 4.708, 12.413], [2.963, 5.239, 14.183], [0.698, 8.439, 14.269], [4.615, 9.281, 17.658], [6.207, 9.462, 15.451], [9.492, 4.704, 14.501], [7.07, 7.598, 16.199], [7.705, 2.466, 17.952], [4.43, 8.861, 14.895], [5.566, 3.903, 16.643], [2.084, 3.722, 12.862], [9.53, 6.164, 18.888], [2.36, 7.529, 15.844], [7.184, 7.623, 19.829], [2.624, 9.063, 14.098], [5.616, 0.862, 14.958], [0.253, 9.692, 11.649], [1.26, 2.204, 13.965], [6.509, 5.623, 15.923]]}, "run_times": ["melt and quench of 2 cells with the learned potential PET-MAD, 64 runs (167 atoms): 2,352 to 5,204 s each on 4 vCPUs (AMD EPYC, Intel Xeon).", "r²SCAN relaxation, 128 runs (167 atoms): 99 to 1,208 s each on 16 vCPUs (AMD EPYC, Intel Xeon).", "HSE06 single point, 4 runs (167 atoms): 460 to 646 s each on 16 vCPUs (AMD EPYC)."]}